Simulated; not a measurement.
{"formula": "SiBPN4", "space_group": "R3", "property": "large polarons", "method": {"name": "r²SCAN, by Fröhlich's model and Feynman's solution of it, from the band masses, the Born charges and the vibrations at Γ", "program": "dft", "known_error": "In our tests on six simple semiconductors and halides, the electrons' coupling lay within 20% of the value that follows from measurements in five (listed by Devreese, arXiv:cond-mat/0004497) and was half of it in CuCl (whose measured phonon we took from memory), and holes, edges of d or f bands and compounds of Pb, Bi or Po weren't tested."}, "notes": ["Masses are in electron masses, at the polar phonons' energy from each band edge, and α is the Fröhlich coupling. The model leaves out short-range forces, which can trap a carrier whatever its α.", "Here k is in the reciprocal vectors of the cell that is given.", "The remaining notes are on the crystal's structure and ground state.", "The gap in r²SCAN is typically 20 to 30% too narrow, by our tests."], "values": {"electron_frohlich_coupling": 1.91, "electron_polaron_binding_meV": 230, "electron_polaron_mass_m_e": 2.6, "hole_frohlich_coupling": 1.61, "hole_polaron_binding_meV": 192, "hole_polaron_mass_m_e": 1.7, "mean_longitudinal_polar_phonon_meV": 118}, "structure": {"cell": {"a": 4.579, "c": 13.552}, "sites": [["Si", "3a", 0, 0, 0], ["B", "3a", 0, 0, 0.3869], ["P", "3a", 0, 0, 0.7675], ["N", "3a", 0, 0, 0.88], ["N", "9b", 0.0115, 0.3212, 0.3848]], "relaxed_in": "r²SCAN", "starting_structure": "a calculated one from the Alexandria database"}, "ground_state": {"method": "r²SCAN", "program": "dft", "energy_above_hull_meV_per_atom": 26, "magnetic_order": "none"}, "notes_on_the_results": {"notes": ["ε∞ is 3.56 and ε₀ is 6.39, and 1/ε∞ − 1/ε₀, as a mean over directions, is 0.125. The longitudinal polar modes that screen most lie between 58 and 186 meV. One mean stands for them only roughly.", "Electrons, at a point near k = (0.28, −0.01, 1.39): the conductivity mass is 1.8, and α uses ⟨√m⟩² = 1.9. Summed over the polar modes, α is 1.91, and with a mean phonon of 117 meV the length √(ħ/2mω) is 4.2 Å. That is only a few atomic spacings, so the model's values are rough. The polaron is bound by 230 meV, and its mass is 2.6.", "Holes, at a point near k = (0, 0.01, 0.68): the conductivity mass is 1.2, and α uses ⟨√m⟩² = 1.3. Summed over the polar modes, α is 1.61, and with a mean phonon of 117 meV the length √(ħ/2mω) is 5.0 Å. That is only a few atomic spacings, so the model's values are rough. The polaron is bound by 192 meV, and its mass is 1.7."]}, "run_times": {"this_property": ["r²SCAN DFPT Γ-point phonons, permittivity and Born charges with their ground state (7 atoms, 100 k-points, further k-points of its own for the field's response): 9 s on 16 vCPUs (AMD EPYC).", "r²SCAN single point with band energies, 4 runs (7 atoms, 100 k-points): from 6 s (bands at 1 k-point) to 26 s (bands at 393 k-points) on 4 vCPUs, summing to 62 s.", "Together these used 6.5 vCPU-minutes."]}}